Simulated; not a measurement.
{"formula": "BaVOF4", "space_group": "Fdd2", "property": "lattice thermal conductivity", "of": {"temperature_K": 600}, "method": {"name": "the phonons' Boltzmann equation with three-phonon, four-phonon and isotope scattering but none by spins, and wave-like tunnelling between branches, on forces from r²SCAN+U", "program": "The DFT code, phono3py 4.13 and FourPhonon 1.3, with our own scripts for the force constants", "known_error": "In our tests near 300 K, some in PBEsol, crystals that were too anharmonic for this method or had imaginary modes came out at 0.3 to 4 times the measured value."}, "notes": ["The forces are those of the ferromagnetic state that was calculated, at 0 K. Heat that the spins carry is left out, and so is their scattering of phonons. That scattering would lower the lattice's part, above all where the spins are disordered. In our test at 300 K, MnF₂, MnO and MnTe, and NiO and Fe₂O₃ with a U, came out at 0.7 to 1.4 times their measured conductivities, but Cr₂O₃ at 3.4 times.", "An element's sites are numbered in the order in which the structure lists them.", "Wavevectors q are in the reciprocal axes of the conventional cell.", "The remaining notes are on the crystal's structure and ground state.", "A real form can lie above another if it is made at high pressure or temperature. DFT can also misrank two forms, as r²SCAN puts rutile above anatase, and hcp Co above bcc.", "In our tests on five chlorides and bromides, the gap in r²SCAN with a U was up to 1.5 eV too narrow. We have tested no fluoride, whose gap may be several eV too narrow.", "r²SCAN+U can choose the wrong magnetic order, or give one to a crystal that really has none.", "A U can give moments to a compound with one d electron that really has none, as it does the metal SrVO₃, and VO₂, whose ions really pair."], "caution": "Some of these results are doubtful; see the notes after them.", "structure": {"cell": {"a": 7.869, "b": 27.661, "c": 7.36}, "sites": [["Ba", "16b", 0.0088, 0.1955, 0], ["V", "16b", -0.002, 0.1729, 0.5045], ["O", "16b", 0.0897, 0.4536, 0.8195], ["F", "16b", 0.0172, 0.1186, 0.6775], ["F", "16b", 0.0888, 0.2811, 0.8347], ["F", "16b", 0.083, 0.1376, 0.3018], ["F", "16b", 0.0861, 0.0493, 0.9205]], "relaxed_in": "r²SCAN+U (U = 1 eV on V)", "starting_structure": "a measured one from the Crystallography Open Database"}, "values": {"conductivity_W_per_m_K": null}, "ground_state": {"method": "r²SCAN+U", "program": "dft", "energy_above_hull_meV_per_atom": 15, "magnetic_order": "ferromagnetic", "kind_of_order_is_decided_in_this_method": false}, "notes_on_the_results": {"notes": ["The conductivity isn't settled, since at 600 K the calculated widths of its phonons are on average 13.3% of their frequencies, and we trust this perturbation theory only up to 8%. Without four-phonon scattering, whose calculated rates are unsure once they are so high, the mean width would be 8.7%. The fitted force constants give no imaginary phonon.", "The solution itself came to 0.74 W/(m K), as a mean over directions. That and the figures below may be far off, and count as no values. In our tests, crystals that were too anharmonic mostly came out at 0.4 to 0.9 times their measured conductivities, but CuI at 4 times. The force constants were fitted to the forces in 70 randomly displaced supercells, with Born charges found by perturbation theory with PBEsol+U, on the crystal as relaxed in that, with a U of 2.4 eV on V.", "By direction, the solution came to 0.74 W/(m K) along a, 0.63 along b and 0.83 along c. These values by direction aren't settled, since the mesh of phonons is too coarse for them.", "The heat capacity is 2.74 MJ/(m³ K). In displacements as large as classical thermal motion's, the cubic forces are 24% of the harmonic ones. The strongest bonds set that figure, which says little of a loosely held atom. Over all the modes, most of which carry little heat, the phonons' widths are on average 13.3% of their frequencies, and would be 8.7% without four-phonon scattering. Four-phonon collisions make 32% of the scattering of those that carry the heat.", "Half of the heat is carried by phonons below 41 cm⁻¹, and nine tenths below 220, in a spectrum that reaches 1028 and whose widest gap runs from 602 to 986. Half is carried by free paths of over 2.4 nm, in modes that hold 0.76% of the heat capacity. Half is carried by phonons that are faster than 1.8 km/s, and half by those that live longer than 0.99 ps. These medians follow whichever modes still carry the heat, so more scattering can raise them.", "By frequency, in steps of 50 cm⁻¹ from zero, the shares of the heat are 60, 22, 4, 3, 2, 2, 2, 0, 0 and 0%, with 5% above 500. By branch, counted from the lowest at each wavevector, the first 6 carry 23, 24, 7, 5, 4 and 4%, and the other 78 together 32%.", "These are the 8 modes with the largest shares of the heat on this mesh of 180 wavevectors, each with its number of equivalent wavevectors, its frequency, speed and lifetime, and their joint share: branch 2 at q = (0, 1/3, 1/5), ×4, 23 cm⁻¹, 2.4 km/s, 4.1 ps, 3.4%; branch 2 at q = (0, 1/3, 0), ×2, 9 cm⁻¹, 2.2 km/s, 28 ps, 3.4%; branch 1 at q = (0, 1/3, 1/5), ×4, 19 cm⁻¹, 1.9 km/s, 5.9 ps, 3.1%; branch 1 at q = (0, 1/3, 0), ×2, 8 cm⁻¹, 1.9 km/s, 31 ps, 3.0%; branch 3 at q = (0, 1/3, 0), ×2, 18 cm⁻¹, 4.2 km/s, 6.4 ps, 2.9%; branch 2 at q = (0, 0, 1/5), ×2, 20 cm⁻¹, 2.2 km/s, 6.5 ps, 2.7%; branch 2 at q = (1/3, 1/3, 0), ×4, 32 cm⁻¹, 2.1 km/s, 2.2 ps, 2.4%; branch 1 at q = (1/3, 1/3, 1/5), ×8, 37 cm⁻¹, 2.0 km/s, 1.8 ps, 2.3%. The modes nearest Γ also stand for the longer waves that the mesh misses, so their shares, and those of the lowest frequencies, depend on the mesh. The four-phonon rates are sampled at random, so the lifetime and share of a mode that is scattered mostly that way can be far off.", "It would be 19% higher without four-phonon scattering, the same with one isotope of each element, and 1% higher by relaxation times. Tunnelling between modes gives 69% of it, or 0.51 W/(m K), which is left out of the shares of the heat above. In grains of 100 nm, whose walls scatter every phonon, it is 0.73 W/(m K), or 99% as much. Of the heat in those grains, tunnelling aside, half is carried below 43 cm⁻¹ and nine tenths below 225, and the lowest three branches carry 53%. Tunnelling isn't calculated again for the mean values without four-phonon scattering, with one isotope of each element and in grains, but is held at 0.51 W/(m K).", "By the fitted force constants, the lowest optical mode at Γ is 30 cm⁻¹, with 48% of its kinetic energy on Ba and 46% on F (22% on F4 and 15% on F2); and the lowest mode of the waves that double the cell, at the zone-boundary point q = (0, 1, 0), is 22 cm⁻¹, moving the atoms mostly along a, with 51% of its kinetic energy on Ba, 25% on F and 17% on V. Under 40 cm⁻¹ the fit can be off by tens of cm⁻¹, and can hide a weak instability.", "At 600 K its phonons are strongly damped. Heat then also shifts their frequencies, which is left out, and can change the value by a third or more.", "A separate calculation of its harmonic spectrum, by frozen waves, found no imaginary mode at its own wavevectors.", "The remaining notes are on the crystal's structure and ground state.", "The crystal lies 15 meV per atom above another structure of this formula, one built by analogy with a form of BaTiOF₄, in space group Pca2_1.", "The magnetic order is undecided, since the lowest states are too close to rank with confidence."]}, "run_times": {"this_property": ["Drawing of randomly displaced supercells: 4 s on 4 vCPUs (AMD EPYC).", "r²SCAN+U single point, 74 runs (spin-polarised): from 17 s (84 atoms, 2 k-points) to 2.7 min (140 atoms, 2×2×2 k-mesh) on 16 vCPUs (AMD EPYC), summing to 56 min.", "PBEsol+U single point, 2 runs (28 atoms, 25 k-points, spin-polarised): 39 to 48 s each on 4 vCPUs (AMD EPYC).", "PBEsol+U single point (28 atoms, 96 k-points, spin-polarised): 26 s on 16 vCPUs (AMD EPYC).", "PBEsol+U search for the lowest filling of the orbitals (28 atoms, 9 k-points, spin-polarised, light settings): 44 s on 4 vCPUs (AMD EPYC).", "PBEsol+U relaxation (28 atoms, 25 k-points, spin-polarised, 6 steps): 31 s on 16 vCPUs (AMD EPYC).", "PBEsol+U single point with band energies, 2 runs (28 atoms, 96 k-points, spin-polarised): 83 s (bands at 24 k-points) and 89 s (bands at 42 k-points) on 16 vCPUs (Intel Xeon).", "PBEsol+U DFPT permittivity and Born charges with their ground state (28 atoms, 40 k-points, 160-point k-mesh for the field's response in a reduced basis, spin-polarised): 8.0 min on 16 vCPUs (AMD EPYC).", "phono3py and FourPhonon, phonon Boltzmann transport with three-phonon scattering and randomly sampled four-phonon processes, after a fit of force constants to given forces (28 atoms, 180 three-phonon q-points): 8.9 min on 16 vCPUs (AMD EPYC).", "Together these used 21 vCPU-hours."]}}